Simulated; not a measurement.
{"formula": "NaMgBeF5", "space_group": "C2/c", "property": "electric field gradients and quadrupole couplings", "method": {"name": "r²SCAN", "program": "dft", "known_error": "In our tests on 74 crystals, 83 quadrupole couplings of various elements lay typically 10% from the measured ones, and within 25% four times in five, though small ones can be far off."}, "notes": ["The gradients are for atoms at rest. Vzz is the tensor's principal value of largest size. A coupling is the size of eQVzz/h, for the isotope's tabulated quadrupole moment Q (Stone, IAEA, INDC(NDS)-0833, 2021). A site's number counts its element's sites in the structure's order.", "The remaining notes are on the crystal's structure and ground state.", "The gap of a halide in r²SCAN is typically 25 to 35% too narrow, by our tests."], "caution": "Some of these results are doubtful; see the notes after them.", "values": {"sites": {"Na": {"Vzz_1e21_V_per_m2": 1.64, "asymmetry": 0.86, "Vzz_axis": "at 90° to its shortest bond (to F)", "isotope": "23Na", "quadrupole_coupling_size_MHz": 4.12, "highest_NQR_line_MHz": 2.3}, "Mg": {"Vzz_1e21_V_per_m2": -2.14, "asymmetry": 0.14, "isotope": "25Mg", "quadrupole_coupling_size_MHz": 10.3, "highest_NQR_line_MHz": 3.08}, "Be": {"Vzz_1e21_V_per_m2": 0.042, "asymmetry": 0.87, "isotope": "9Be", "quadrupole_coupling_size_MHz": 0.054, "highest_NQR_line_MHz": 0.03}, "F1": {"Vzz_1e21_V_per_m2": 3.94, "asymmetry": 0.66}, "F2": {"Vzz_1e21_V_per_m2": 6.31, "asymmetry": 0.2}, "F3": {"Vzz_1e21_V_per_m2": 6.64, "asymmetry": 0.14}}}, "structure": {"cell": {"a": 6.472, "b": 8.521, "c": 7.062, "beta": 113.82}, "sites": [["Na", "4e", 0, 0.3369, 0.25], ["Mg", "4a", 0, 0, 0], ["Be", "4e", 0, 0.6819, 0.25], ["F", "4e", 0, 0.0818, 0.25], ["F", "8f", 0.1058, 0.2121, 0.6325], ["F", "8f", 0.1772, 0.4295, 0.9081]], "relaxed_in": "r²SCAN", "starting_structure": "a calculated one from the Alexandria database"}, "ground_state": {"method": "r²SCAN", "program": "dft", "energy_above_hull_meV_per_atom": 0, "magnetic_order": "none"}, "notes_on_the_results": {"notes": ["Where the asymmetry is near 1, Vzz's sign and axis say little."]}, "run_times": {"this_property": ["r²SCAN single point with electric field gradients (16 atoms, 245 k-points): 6 s on 16 vCPUs (AMD EPYC)."]}}